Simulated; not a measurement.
{"property": "formation energy and charge levels of a defect in a 2D semiconductor or insulator", "host": "monolayer MoTe₂ (2H)", "formula": "MoTe2", "defect": "an adatom of Ta", "symbol": "Ta_ad", "series": ["Adatoms on monolayer MoTe₂, with what is put in changing", "Monolayers with Ta as an adatom, with the host changing"], "method": "Plane-wave PAW DFT in our DFT code, on a free-standing monolayer that repeats only in its plane, with no symmetry and no vibrations. r²SCAN+rVV10 made 108 rough relaxations in a cell of 36 sites at one k-point, from different sites, remade bonds, random moves and net spins, and from the lowest neutral shapes among 120 relaxations in a learned potential. The search had no starts from the learned potential PET-MAD. In 3,051 other cases its starts gave a neutral form over 0.1 eV (4% of a typical gap) below the other first starts' in 1.0%, and such a form of another defect in 2.4%. That test covered only neutral states. r²SCAN+rVV10 relaxed the lowest few at each charge in the main cell of 108 sites at Γ, and HSE06, which has no dispersion here, relaxed the lowest few of those, and each charge's shape at the next. r²SCAN+rVV10 also tried HSE06's lowest. rev-vdW-DF2 relaxed only r²SCAN+rVV10's lowest, or failing that HSE06's. Each of these three functionals has its own lattice, which is held. Forces were brought under 0.025 eV/Å. The charges from −2 to +2 were tried. The screened hybrid is a single point on HSE06's structure. It is r²SCAN with a share of exact exchange that follows the sheet's calculated screening, from 5% at short range to 100% at long range. Spin–orbit coupling is only in the values that name it, which are single points with any moment along the normal. Each listed charge's lowest state in the main cell was tested by our DFT code's search for lower electronic states. A charged cell is corrected to a lone defect by our own form of the dielectric-slab correction (after Komsa and others, Phys. Rev. X 4, 031044), with r²SCAN+rVV10's static polarisabilities and the far atoms' potentials.", "lab_check_and_known_error": "This kind missed its lab check for levels, sites and ionisation energies, and passed it for the type of doping. The levels were measured by tunnelling in Mo and W dichalcogenides on substrates, while these sheets are free, and are themselves uncertain by 0.1 to 0.35 eV. With spin–orbit shifts added, HSE06's one-electron levels missed 21 measured depths by 0.30 eV on average (14% of the gap, against a mark of 10%), mostly by being shallower, and ordered 87% of clearly different pairs rightly. Its charge transition levels missed 12 by 0.29 eV (15%), the screened hybrid's by 0.27 (14%), and both ordered only 55% rightly. HSE06 had the measured type of doping in 24 of 26 cases, and the site, shape or spin in 10 of 14, some of them measured on thicker crystals, and two hosts' ionisation energies missed by 3% on average. Before doubtful measurements were set aside those were 25 of 29, 10 of 15 and, for three hosts, 6%. No formation energy was checked against a measurement. In r²SCAN+rVV10, and mostly in Mo and W dichalcogenides, a cell about twice as large moved formation energies and levels by 0.02 eV on average (under 1% of the mean energy or gap), though a shallow carrier's can move by 0.2. In that functional VASP repeated 49 formation energies to 0.02 eV on average (0.7% of their mean size), and 99 levels to under 0.01 eV (0.3% of the gap). In 59 cases from across this kind, a search with three times the starts found an HSE06 state that was over 0.1 eV lower (4% of a typical gap) at 10 of 195 charges, by up to 0.85 eV, though at none in a Mo or W dichalcogenide.", "definitions": "A defect counts as named while its guests stay near their sites and no other atom leaves its own by most of a bond. Other defects of the same atoms, such as swaps, weren't searched in full. Charge transition levels are thermodynamic, between the lowest shapes and spins found at each charge, and include the weakly screened energy of charging a sheet in vacuum. Of the band gaps, only the screened hybrid's and G₀W₀'s have that energy too, so a level just beyond another method's edge (a negative depth) can be inside a free sheet's gap. The screened hybrid's depths can be a few tenths of an eV too large, as its gap is mostly wider than G₀W₀'s and lacks spin–orbit coupling. A substrate or a dielectric would narrow the gap, and make donors and acceptors shallower. A carrier spreads over the cell if its mean weight on the outer half of the atoms is over 60% of that on all. A charge that is only such a carrier isn't counted, and a method that doesn't hold a charge has no value for its levels. A defect that is positive at mid-gap acts as a donor, and one that is negative as an acceptor, while a neutral one may still be a deep trap. There two charges are given where a level lies within 0.1 eV, and a neutral defect's spread carrier counts as given up. The screening length is 2π times the in-plane polarisability. One-electron levels are Kohn–Sham eigenvalues above that method's valence band, aligned by the far atoms with no charge correction. They're among the ten bands on either side of the last filled one, less those that spread over the cell. Without spin or spin–orbit coupling each holds two electrons. HSE06's solid reservoirs have r²SCAN+rVV10's cells, which are scaled to its own minimum unless they hold layers, chains or molecules. In a limit that is rich in one of the host's elements, the monolayer sets the other's, and no further compound is considered. A method in which the monolayer is unstable against its elements has no such limits. Heights count from the bent sheet, and nearest atoms are in Å from the defect's middle, with z along the normal. Moments are Hirshfeld's. A small v is a vacancy.", "notes": ["In HSE06 and r²SCAN+rVV10 neutral Ta_ad is metastable, since the same atoms are lower as another defect, which is described at the end. No barrier between them was calculated, and no other neutral value is of that form.", "Ta_ad(+1) is counted, in r²SCAN+rVV10 and the runs that start from it, with another shape. There: One Ta lies 1.59 Å beyond the sheet's outer plane of atoms, in line with a site of Mo along the normal, with 3 Te at 2.66 (×2) and 2.78 Å and 1 Mo at 3.31 Å.", "At the charge -2, HSE06 didn't hold a further electron at the defect.", "In the screened hybrid the charge -1 is stable over less than 0.15 eV, which is within the method's error."], "host_values": {"lattice_constants_Å": {"HSE06": [3.512], "r²SCAN+rVV10": [3.54], "rev-vdW-DF2": [3.538]}, "bonds_in_HSE06_Å": {"Mo–Te": [2.7]}, "band_gap_eV": {"HSE06": 1.57, "screened hybrid": 1.9, "r²SCAN+rVV10": 1.17, "rev-vdW-DF2": 1.11, "r²SCAN+rVV10 with spin–orbit coupling": 1.04, "G₀W₀ from r²SCAN, on HSE06's structure": 1.67}, "valence_band_from_the_vacuum_eV": {"HSE06": -5.22, "screened hybrid": -5.4, "r²SCAN+rVV10": -5.08, "rev-vdW-DF2": -5.08, "r²SCAN+rVV10 with spin–orbit coupling": -4.95}, "static_screening_length_in_r²SCAN+rVV10_Å": 67.6, "carriers_trapped_by_the_perfect_sheet": {"about": "In the same cells and methods, the sheet with no defect was searched for a pair of holes or of electrons that traps itself, from joined atoms and broken bonds, and in HSE06 for a single carrier, from a few distortions. A positive depth means that they are lower trapped than in the band, and a negative one that the state is metastable. No barrier to trapping was calculated, and none of this was checked against a measurement.", "states": [{"carriers": "an electron", "structure_in_HSE06": "No bond is made or broken. The largest moment is 0.78 μB, on Mo.", "transition": "(0/-1)", "below_the_conduction_band_eV": {"HSE06": -0.06, "screened hybrid": 0.02}}, {"carriers": "two electrons", "structure_in_HSE06": "No bond is made or broken. The largest moment is 0.80 μB, on Mo.", "transition": "(0/-2)", "below_the_conduction_band_eV": {"HSE06": -0.33, "screened hybrid": -0.24}}]}, "formation_energy_eV_per_formula_unit": {"HSE06": -1.0, "r²SCAN+rVV10": -0.66, "rev-vdW-DF2": -0.53}}, "formation_energy_when_neutral_eV": {"caution": "Some of these results are doubtful; see the notes after them.", "from bcc Ta": {"HSE06": 5.79, "r²SCAN+rVV10": 5.85, "rev-vdW-DF2": 6.01}, "notes_on_the_results": {"caution": ["At the charge 0 the same atoms were 4.2 eV lower as another defect, in HSE06, which isn't counted."]}}, "energy_released_as_the_free_neutral_atom_joins_the_sheet_eV": {"HSE06": 1.77, "r²SCAN+rVV10": 2.46, "rev-vdW-DF2": 2.24}, "charge_with_the_Fermi_level_at_mid_gap": {"HSE06": "0", "screened hybrid": "0", "r²SCAN+rVV10": "0", "rev-vdW-DF2": "0"}, "charges_stable_within_the_gap": {"HSE06": [1, 0], "screened hybrid": [1, 0, -1]}, "charge_transition_levels": [{"transition": "(+2/+1)", "caution": "Some of these results are doubtful; see the notes after them.", "from_the_vacuum_eV": {"HSE06": -5.42, "screened hybrid": -5.47, "r²SCAN+rVV10": -5.47, "rev-vdW-DF2": -5.51, "r²SCAN+rVV10 with spin–orbit coupling": -5.45}, "above_the_valence_band_eV": {"HSE06": -0.2, "screened hybrid": -0.07, "r²SCAN+rVV10": -0.4, "rev-vdW-DF2": -0.43, "r²SCAN+rVV10 with spin–orbit coupling": -0.5}, "below_the_conduction_band_eV": {"HSE06": 1.77, "screened hybrid": 1.98, "r²SCAN+rVV10": 1.57, "rev-vdW-DF2": 1.54, "r²SCAN+rVV10 with spin–orbit coupling": 1.54}, "notes_on_the_results": {"caution": ["At the charge +1, r²SCAN+rVV10 has another shape or spin than HSE06, and rev-vdW-DF2 starts from that."]}}, {"transition": "(+1/0)", "caution": "Some of these results are doubtful; see the notes after them.", "from_the_vacuum_eV": {"HSE06": -4.6, "screened hybrid": -4.62, "r²SCAN+rVV10": -4.73, "rev-vdW-DF2": -4.76, "r²SCAN+rVV10 with spin–orbit coupling": -4.71}, "above_the_valence_band_eV": {"HSE06": 0.62, "screened hybrid": 0.78, "r²SCAN+rVV10": 0.34, "rev-vdW-DF2": 0.32, "r²SCAN+rVV10 with spin–orbit coupling": 0.24}, "below_the_conduction_band_eV": {"HSE06": 0.95, "screened hybrid": 1.12, "r²SCAN+rVV10": 0.83, "rev-vdW-DF2": 0.79, "r²SCAN+rVV10 with spin–orbit coupling": 0.8}, "notes_on_the_results": {"caution": ["At the charge +1, r²SCAN+rVV10 has another shape or spin than HSE06, and rev-vdW-DF2 starts from that. At the charge 0 the same atoms were 4.2 eV lower as another defect, in HSE06, which isn't counted."]}}, {"transition": "(0/-1)", "caution": "Some of these results are doubtful; see the notes after them.", "from_the_vacuum_eV": {"HSE06": -3.59, "screened hybrid": -3.6, "r²SCAN+rVV10": -3.69, "rev-vdW-DF2": -3.81, "r²SCAN+rVV10 with spin–orbit coupling": -3.69}, "above_the_valence_band_eV": {"HSE06": 1.62, "screened hybrid": 1.8, "r²SCAN+rVV10": 1.39, "rev-vdW-DF2": 1.27, "r²SCAN+rVV10 with spin–orbit coupling": 1.26}, "below_the_conduction_band_eV": {"HSE06": -0.05, "screened hybrid": 0.11, "r²SCAN+rVV10": -0.21, "rev-vdW-DF2": -0.17, "r²SCAN+rVV10 with spin–orbit coupling": -0.22}, "notes_on_the_results": {"caution": ["In HSE06 and the screened hybrid the perfect sheet's own level for trapped electrons is deeper than this one or within 0.2 eV of it, so in this step the defect holds them little better, if at all. At the charge 0 the same atoms were 4.2 eV lower as another defect, in HSE06, which isn't counted."]}}], "agreement_of_the_methods": "HSE06, r²SCAN+rVV10 and rev-vdW-DF2 agree on the sign of the formation energy from the elements, and span 0.22 eV, or 4% of the largest. HSE06, screened hybrid, r²SCAN+rVV10 and rev-vdW-DF2 agree on its charge at mid-gap. From the vacuum, the 4 functionals' (+2/+1) levels span 0.09 eV, or 6% of HSE06's gap. From the vacuum, the 4 functionals' (+1/0) levels span 0.16 eV, or 10% of HSE06's gap. From the vacuum, the 4 functionals' (0/-1) levels span 0.22 eV, or 14% of HSE06's gap.", "states": [{"charge": 2, "method": "HSE06", "net_spin_μB": 3, "structure": "One Ta lies 1.75 Å beyond the sheet's outer plane of atoms, in line with a site of Mo along the normal, with 3 Te at 2.73 Å and 1 Mo at 3.56 Å.", "largest_moments_μB": ["Ta 2.59", "Mo 0.29"], "Bader_charges_e": ["Ta +0.95"], "one_electron_levels_in_the_gap_eV": {"HSE06": ["0.83: up, empty, 34% on Te, 33% on Mo, 33% on Ta", "1.14 (×2): up, empty, 43% on Ta, 33% on Mo, 25% on Te", "1.46: up, empty, 83% on Mo, 14% on Te", "1.35: down, empty, 53% on Mo, 30% on Te, 17% on Ta", "1.40 (×2): down, empty, 44% on Mo, 31% on Te, 25% on Ta", "1.54 (×2): down, empty, 50% on Mo, 34% on Te, 15% on Ta"], "r²SCAN+rVV10 with spin–orbit coupling": ["0.37: empty", "0.57 (×2): empty", "0.85: empty", "0.90 (×2): empty", "0.98 (×2): empty", "1.01: empty"]}, "charge_correction_eV": 2.82, "nearest_atoms": ["Ta 0.00 0.00 3.56", "Te 0.00 2.06 1.76", "Te 1.78 -1.03 1.76", "Te -1.79 -1.03 1.76", "Mo 0.00 0.00 0.00"], "next_states_found": [{"higher_by_eV": {"HSE06": 0.07}, "net_spin_μB": 3, "structure": "One Ta lies 1.54 Å beyond the sheet's outer plane of atoms, in line with a site of Mo along the normal, with 3 Te at 2.64, 2.66 and 2.68 Å and 1 Mo at 3.26 Å."}, {"higher_by_eV": {"HSE06": 0.39}, "net_spin_μB": 1, "structure": "One Ta lies 1.56 Å beyond the sheet's outer plane of atoms, in line with a site of Mo along the normal, with 3 Te at 2.65 (×2) and 2.66 Å and 1 Mo at 3.30 Å."}]}, {"charge": 1, "method": "HSE06", "net_spin_μB": 4, "structure": "One Ta lies 1.93 Å beyond the sheet's outer plane of atoms, in line with a site of Mo along the normal, with 3 Te at 2.83 Å and 1 Mo at 3.71 Å.", "largest_moments_μB": ["Ta 3.10", "Te 0.11", "Te 0.11", "Te 0.11", "Mo 0.09", "Mo 0.08", "Mo 0.08"], "Bader_charges_e": ["Ta +0.68"], "one_electron_levels_in_the_gap_eV": {"HSE06": ["0.41: up, filled, 41% on Ta, 32% on Te, 27% on Mo", "1.42 (×2): up, empty, 38% on Ta, 36% on Mo, 26% on Te", "1.49: down, empty, 69% on Mo, 23% on Te, 8% on Ta"], "r²SCAN+rVV10 with spin–orbit coupling": ["0.18: filled", "0.22: filled", "0.63: empty", "0.88: empty", "0.96: empty"]}, "charge_correction_eV": 0.72, "nearest_atoms": ["Ta 0.00 0.00 3.75", "Te 1.77 -1.03 1.80", "Te -0.01 2.06 1.80", "Te -1.80 -1.04 1.81", "Mo -0.02 0.00 0.04"], "next_states_found": [{"higher_by_eV": {"HSE06": 0.05}, "net_spin_μB": 4, "structure": "One Ta lies 1.57 Å beyond the sheet's outer plane of atoms, in line with a site of Mo along the normal, with 3 Te at 2.64 (×2) and 2.75 Å and 1 Mo at 3.29 Å."}, {"higher_by_eV": {"HSE06": 0.43}, "net_spin_μB": 2, "structure": "One Ta lies 1.50 Å beyond the sheet's outer plane of atoms, in line with a site of Mo along the normal, with 3 Te at 2.63 (×2) and 2.68 Å and 1 Mo at 3.21 Å."}]}, {"charge": 0, "method": "HSE06", "net_spin_μB": 5, "structure": "One Ta lies 1.57 Å beyond the sheet's outer plane of atoms, in line with a site of Mo along the normal, with 3 Te at 2.67 Å and 1 Mo at 3.27 Å.", "largest_moments_μB": ["Ta 2.79", "Mo 0.99", "Mo 0.14", "Mo 0.14", "Mo 0.14", "Mo 0.14", "Mo 0.14"], "Bader_charges_e": ["Ta +0.64"], "one_electron_levels_in_the_gap_eV": {"HSE06": ["0.07 (×2): up, filled, 41% on Mo, 36% on Ta, 23% on Te", "0.52 (×2): up, filled, 41% on Ta, 34% on Mo, 24% on Te", "0.67: up, filled, 40% on Mo, 31% on Te, 29% on Ta", "1.52: up, empty, 69% on Mo, 16% on Ta, 15% on Te"], "r²SCAN+rVV10 with spin–orbit coupling": ["0.09: filled", "0.40 (×2): filled", "0.43: filled"]}, "nearest_atoms": ["Ta 0.00 0.00 3.44", "Te 0.00 2.19 1.90", "Te 1.89 -1.09 1.90", "Te -1.89 -1.09 1.90", "Mo 0.00 0.00 0.16"]}, {"charge": -1, "method": "HSE06", "net_spin_μB": 6, "structure": "One Ta lies 1.55 Å beyond the sheet's outer plane of atoms, in line with a site of Mo along the normal, with 3 Te at 2.66 Å and 1 Mo at 3.29 Å.", "largest_moments_μB": ["Ta 3.02", "Mo 1.42", "Mo 0.18", "Mo 0.18", "Mo 0.18", "Mo 0.18", "Mo 0.17"], "Bader_charges_e": ["Ta +0.53"], "one_electron_levels_in_the_gap_eV": {"HSE06": ["0.35 (×2): up, filled, 48% on Ta, 27% on Mo, 24% on Te", "0.80 (×3): up, filled, 48% on Mo, 29% on Te, 24% on Ta", "0.99: up, filled, 81% on Ta, 12% on Te, 8% on Mo", "0.10 (×2): down, filled, 76% on Mo, 23% on Te"], "r²SCAN+rVV10 with spin–orbit coupling": ["0.17: filled", "0.32: filled", "0.56: filled", "0.61: filled", "0.69: filled", "0.92: filled"]}, "charge_correction_eV": 0.71, "nearest_atoms": ["Ta 0.00 0.00 3.43", "Te -1.92 -1.11 1.95", "Te 0.00 2.22 1.96", "Te 1.92 -1.11 1.95", "Mo 0.00 0.00 0.14"]}], "lowest_neutral_shapes_of_the_search": [{"method": "r²SCAN+rVV10, roughly, in the small cell", "above_the_lowest_eV": 0.0, "net_spin_μB": 5, "structure": "One Ta lies 1.61 Å beyond the sheet's outer plane of atoms, in line with a site of Mo along the normal, with 3 Te at 2.69 Å and 1 Mo at 3.32 Å."}, {"method": "r²SCAN+rVV10, roughly, in the small cell", "above_the_lowest_eV": 0.57, "net_spin_μB": 5, "structure": "One Ta lies 2.01 Å beyond the sheet's outer plane of atoms, in a hollow, with 3 Te at 2.78 and 2.88 (×2) Å."}, {"method": "r²SCAN+rVV10, roughly, in the small cell", "above_the_lowest_eV": 1.15, "net_spin_μB": 1, "structure": "One Ta lies 1.81 Å beyond the sheet's outer plane of atoms, in a hollow, with 3 Te at 2.70 (×2) and 2.90 Å."}], "the_same_neutral_atoms_as_another_defect": {"lower_by_eV": {"HSE06": 4.21, "r²SCAN+rVV10": 3.99}, "method": "HSE06", "net_spin_μB": 1, "structure": "One Mo lies in the sheet's middle plane, in a hollow, with 2 Mo at 2.48 and 2.54 Å, 1 Ta at 2.57 Å and 6 Te at 2.69 (×2), 2.72 (×2) and 2.77 (×2) Å. One Ta lies 0.48 Å sideways from a site of Mo, with 5 Mo at 2.57, 3.14, 3.19, 3.59 and 3.65 Å and 6 Te at 2.66 (×2), 2.90 (×2) and 2.95 (×2) Å. Of the host's atoms, these have drawn together: Mo–Mo from 3.51 to 3.08 Å, Mo–Mo from 3.51 to 3.10 Å and Mo–Mo from 3.51 to 3.15 Å."}, "run_times": ["r²SCAN+rVV10 single point in our DFT code (36 atoms): 14 s on 4 vCPUs (AMD EPYC).", "r²SCAN+rVV10 rough relaxations of the search, up to eight in turn, in our DFT code, 19 runs (37 atoms): 352 to 4,136 s each on 4 vCPUs (AMD EPYC 9755).", "relaxations with a learned potential, and not DFT (37 atoms): 6 s on one shared H100.", "r²SCAN+rVV10 single point in our DFT code, 6 runs (108 to 109 atoms): 43 to 298 s each on 16 vCPUs (AMD EPYC, AMD EPYC 9755).", "r²SCAN+rVV10 relaxation in our DFT code, 17 runs (109 atoms): 300 to 976 s each on 16 vCPUs (AMD EPYC 9755, Intel Xeon Platinum 8488C).", "HSE06 single point in our DFT code (108 atoms): 14 s on one H100.", "HSE06 relaxation in our DFT code, 12 runs (109 atoms): 22 to 54 s each on one H100.", "r²SCAN+rVV10 search for a lower electronic state in our DFT code, 7 runs (109 atoms): 617 to 846 s each on 16 vCPUs (AMD EPYC 9755, Intel Xeon 6975P-C).", "HSE06 search for a lower electronic state in our DFT code, 7 runs (109 atoms): 53 to 83 s each on one H100.", "screened hybrid single point in our DFT code (108 atoms): 31 s on one H200.", "screened hybrid single point with a search for a lower electronic state in our DFT code, 4 runs (109 atoms): 140 to 209 s each on one H100.", "rev-vdW-DF2 single point in our DFT code (108 atoms): 26 s on 16 vCPUs (AMD EPYC).", "rev-vdW-DF2 relaxation with a search for a lower electronic state in our DFT code, 4 runs (109 atoms): 369 to 565 s each on 16 vCPUs (AMD EPYC 9755).", "r²SCAN+rVV10 spin–orbit single point in our DFT code (108 atoms): 15 s on one H200.", "r²SCAN+rVV10 spin–orbit single point with a search for a lower electronic state in our DFT code, 4 runs (109 atoms): 61 to 98 s each on one H100."]}